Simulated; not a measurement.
{"formula": "ScPtIn", "space_group": "P-62m", "property": "electron–phonon coupling and superconductivity", "method": {"name": "Harmonic phonons and their coupling to the electrons by linear response in PBEsol, with spin–orbit coupling, and then the isotropic Eliashberg equations, with an assumed μ* of 0.13, the conventional value (arXiv:cond-mat/9604124), which we take at the phonons' root mean square energy", "program": "dft", "known_error": "In our tests on 11 heavy superconductors it gave 0.4 to 3.4 times the measured transition temperatures, and typically 0.8 times."}, "notes": ["The mesh of phonons stands for a supercell 17 Å wide. The electrons' smearing of 0.4 eV, with which the phonons were calculated, can hide a weak charge-density wave. For the sums over the Fermi surface, the phonons and their coupling were interpolated onto a much denser mesh.", "Spin fluctuations are left out, and if they are strong here they would lower the transition, or remove it.", "Our own script gets the gap at 0 K, which is Δ and not 2Δ, from the isotropic transition by Mitrović's fit, the coherence length from that gap, and the penetration depth from λ and the plasma energy, as means over directions for a crystal without defects.", "It's in PBEsol since we don't run r²SCAN's linear response with spin–orbit coupling."], "caution": "Some of these results are doubtful; see the notes after them.", "values": {"electron_phonon_coupling_lambda": 0.57, "lambda_by_the_element_that_moves": {"Sc": 0.15, "Pt": 0.24, "In": 0.17}, "three_lowest_branches_share_of_lambda_percent": 37, "most_strongly_coupled_share_of_the_zone_that_gives_half_of_lambda_percent": 42, "superconducting_temperature_K": 1.2, "superconducting_temperature_at_other_mu_star_K": {"0.10": 1.9, "0.16": 0.71}, "superconducting_temperature_anisotropic_K": 1.5, "superconducting_temperature_by_mcmillans_formula_K": 1.5, "superconducting_temperature_by_allen_and_dynes_formula_K": 1.6, "superconducting_gap_meV": 0.18, "gap_spread_percent": 83, "london_penetration_depth_nm": 75, "coherence_length_nm": 240, "sommerfeld_coefficient_with_phonon_enhancement_mJ_per_K2_per_mol_of_formula_units": 8.0, "states_of_both_spins_at_fermi_level_per_eV_per_atom": 0.72, "plasma_energy_eV": 3.3, "root_mean_square_fermi_speed_1e6_m_per_s": 0.33, "coupling_weighted_logarithmic_mean_phonon_energy_meV": 10, "coupling_weighted_root_mean_square_phonon_energy_meV": 15, "lambda_times_mean_square_phonon_energy_meV2": 130, "phonon_energy_below_which_half_of_lambda_lies_meV": 11, "highest_phonon_energy_meV": 29}, "structure": {"cell": {"a": 7.562, "c": 3.527}, "sites": [["Sc", "3f", 0.3994, 0, 0], ["Pt", "1a", 0, 0, 0], ["Pt", "2d", "1/3", "2/3", 0.5], ["In", "3g", 0.7274, 0, 0.5]], "relaxed_in": "r²SCAN", "starting_structure": "a calculated one from the Materials Project"}, "ground_state": {"method": "r²SCAN", "program": "dft", "energy_above_hull_meV_per_atom": 0, "magnetic_order": "none"}, "notes_on_the_results": {"notes": ["The values aren't for the structure given, but for the one to which it relaxes again in PBEsol without spin–orbit coupling, where its volume is 2.2% smaller.", "The anisotropic transition temperature is from equations that let the gap vary over the Fermi surface, and follow the density of states away from the Fermi level. At a quarter of that temperature, the middle 90% of the states at the Fermi level have gaps of 0.14 to 0.31 meV, a spread of 83% of their mean.", "With an eighth of the points on the mesh for the Fermi surface, λ comes out 2% higher, and the transition within 0.1 K. The full mesh's density of states is within 3% of the converged one. There were 2 runs, in which the phonons' mesh, the k-points and the Fermi surface's mesh stood for supercells of the following widths. At 14, 28 and 84 Å, the softest phonons depended much on their interpolation, and λ was 0.57. The run at 17, 35 and 105 Å gave this result.", "The remaining notes are on the crystal's structure and ground state.", "Learned potentials relaxed some other structures of this formula and put them higher, and DFT didn't calculate them, so one may still be lower."]}, "run_times": {"this_property": ["PBEsol single point, 2 runs (9 atoms): 7 s (63 k-points) and 18 s (686 k-points) on 4 vCPUs (AMD EPYC).", "PBEsol relaxation (9 atoms, 275 k-points, 6 steps): 26 s on 4 vCPUs (AMD EPYC).", "PBEsol+SOC DFPT electron–phonon coupling with its ground state, Boltzmann resistivity and Eliashberg equations, 2 runs (9 atoms): 16 min (128 k-points, 16-point q-mesh, 3,456-point fine k- and q-mesh) and 90 min (360 k-points, 45-point q-mesh, 9,720-point fine k- and q-mesh) on 60 vCPUs.", "Together these used 106 vCPU-hours."]}}